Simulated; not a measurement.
{"formula": "KPuBr5", "space_group": "C2/c", "property": "Bader charges", "method": {"name": "r²SCAN+U (U = 1 eV on Pu), with Bader's analysis of the density", "program": "our DFT code", "known_error": "In our tests on over 100 crystals, our DFT code's and VASP's mean charges of an element differed by 0.01 e in the median, and by about 0.3 e at most, in perchlorates, where our DFT code's match a calculation with all the electrons."}, "notes": ["Sites are numbered by element in the order of the structure's list, and are given only where an element's atoms differ by 0.05 e or more.", "A Bader charge is not an oxidation state: in a salt it's usually smaller, and in an alloy it also counts how the atoms share the space.", "Our own script averages the atoms' charges, and gives any maximum of the density on a bond between two like atoms of a non-metal or metalloid to those atoms.", "The values leave out spin–orbit coupling.", "The remaining notes are on the crystal's structure and ground state.", "r²SCAN+U can choose the wrong magnetic order, or give one to a crystal that really has none."], "caution": "The crystal's structure or ground state is in some doubt; see the notes after the results.", "values": {"mean_charges_e": {"K": 0.88, "Pu": 2.11, "Br": -0.6}, "charges_of_unlike_sites_e": {"Br1": -0.64, "Br2": -0.61, "Br3": -0.57}, "mean_basin_volumes_Å3": {"K": 23.3, "Pu": 19.5, "Br": 42.4}}, "structure": {"cell": {"a": 12.586, "b": 8.595, "c": 11.21, "beta": 114.33}, "sites": [["K", "4e", 0, 0.4712, 0.25], ["Pu", "4a", 0, 0, 0], ["Br", "4e", 0, 0.0758, 0.25], ["Br", "8f", 0.0865, 0.294, 0.0076], ["Br", "8f", 0.2154, 0.1237, 0.6216]], "relaxed_in": "r²SCAN+U (U = 1 eV on Pu)", "starting_structure": "a calculated one from the Alexandria database"}, "ground_state": {"method": "r²SCAN+U", "program": "our DFT code", "energy_above_hull_meV_per_atom": 58, "magnetic_order": "ferromagnetic"}, "notes_on_the_results": {"notes": ["The basins leave out 8% of the cell, where the density is under 0.001 electrons per bohr³.", "The remaining notes are on the crystal's structure and ground state.", "The ground state's moments on plutonium are the spins alone, without the orbital moments that spin–orbit coupling brings. The real moments on plutonium, and their order, may be quite different, or they may vanish."]}, "run_times": {"this_property": ["Our DFT code, r²SCAN+U single point with Bader charges (14 atoms, 120 k-points, spin-polarised): 75 s on 16 vCPUs (Intel Xeon)."]}}